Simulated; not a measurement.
{"formula": "RhGeF6", "space_group": "P-1", "property": "refractive index and optical absorption", "method": {"name": "r²SCAN by independent particles, moved to HSE06's gap, without excitons, local fields, phonons or spin–orbit coupling", "program": "dft", "known_error": "We have no test on magnets, and in our tests on 54 other crystals with direct gaps over 1.2 eV, it missed the refractive index measured below the gap by 3% on average."}, "notes": ["The onsets share the error of HSE06's gap. In our one test on a magnet of a 4d or 5d metal HSE06's gap was about 2 eV wider than the measured one, and in 44 magnetic insulators of 3d metals it missed by 0.7 eV on average.", "Coordinates of k are in the reciprocal axes of the conventional cell.", "The remaining notes are on the crystal's structure and ground state.", "r²SCAN can choose the wrong magnetic order, or give one to a crystal that really has none."], "caution": "Some of these results are doubtful; see the notes after them.", "values": {"refractive_index_at_long_wavelengths": 1.59, "electronic_permittivity": 2.52, "refractive_index_at_589_nm": 1.61, "refractive_index_at_589_nm_by_polarisation": {"at 55° from a": 1.58, "at 33° from b": 1.62, "at 49° from c": 1.64}, "birefringence_at_long_wavelengths": 0.055, "birefringence_at_589_nm": 0.059, "abbe_number": 32, "onset_of_direct_absorption_at_1_per_μm_eV": 3.38, "onset_above_band_gap_eV": 0.12, "onset_of_direct_absorption_at_10_per_μm_eV": 6.98, "direct_absorption_at_589_nm_per_μm": 0, "efficiency_of_an_ideal_solar_cell_0.5_μm_thick_by_direct_absorption_percent": 1.7}, "structure": {"cell": {"a": 4.865, "b": 5.064, "c": 5.261, "alpha": 63.94, "beta": 89.71, "gamma": 61.03}, "sites": [["Rh", "1a", 0, 0, 0], ["Ge", "1f", 0.5, 0, 0.5], ["F", "2i", 0.123, 0.1513, 0.2606], ["F", "2i", 0.2643, 0.1514, 0.7321], ["F", "2i", 0.4446, 0.4132, 0.2878]], "relaxed_in": "r²SCAN", "starting_structure": "a calculated one from the Alexandria database"}, "ground_state": {"method": "r²SCAN", "program": "dft", "energy_above_hull_meV_per_atom": 26, "magnetic_order": "ferromagnetic", "kind_of_order_is_decided_in_this_method": false}, "notes_on_the_results": {"notes": ["Every transition is moved up by 1.92 eV, which makes the least direct gap 3.38 eV, as in HSE06. The band gap in HSE06 is 3.26 eV, and without phonons nothing is absorbed between the two.", "The transition across r²SCAN's least direct gap, at a point near k = (0.52, 0.3, 0.48), is weak: its Kane energy 2|p|²/m is 0.08 eV, as a mean over polarisations. No transition at that point up to 3.0 eV higher has a mean Kane energy of 1 eV.", "Some polarisation reaches 1 per μm at 3.38 eV, and at 3.53 eV all of them do, a spread of 0.15 eV. The first polarisation lies at 49° from b and the last at 19° from c, 87° apart.", "Up to 10 eV, the mean ε₂, smoothed by 0.1 eV, has peaks of 0.41 at 3.5 eV, 0.36 at 4.3 eV and 1.8 at 8.3 eV.", "The shift exceeds the gap that it corrects, so the strength of the absorption near the edge is uncertain. Where that absorption is strong, the index is uncertain too, even at long wavelengths. In a magnet one shift for all transitions is crude, and those within an ion's own shell, which colour many such crystals, are missing.", "The remaining notes are on the crystal's structure and ground state.", "The magnetic order is undecided, since the lowest states are too close to rank with confidence.", "The gap depends on the order: in r²SCAN and on the same k-points, another state, with opposed spins and no net moment, has a gap that is 0.18 eV wider.", "Without a U, the gap in r²SCAN of a compound with moments on an open d shell can be several times too narrow.", "The ground state leaves out spin–orbit coupling, which is strong on Rh, and can change or remove the moments, and with them the order and any gap."]}, "run_times": {"this_property": ["HSE06 single point with band energies (8 atoms, 80 k-points, bands at 6 k-points, spin-polarised): 24 s on 16 vCPUs (AMD EPYC).", "r²SCAN single point with independent-particle optics (8 atoms, 432 k-points, 65 bands, k·p interpolation between the k-points, spin-polarised): 40 s on 16 vCPUs (AMD EPYC).", "r²SCAN single point with independent-particle optics (8 atoms, 432 k-points, 1 k-point for the optics, 16 empty bands, spin-polarised): 47 s on 16 vCPUs (AMD EPYC).", "Together these used 30 vCPU-minutes."]}}